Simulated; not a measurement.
{"formula": "ZnIn2Se2S2", "space_group": "P1", "property": "piezoelectric response", "method": {"name": "r²SCAN+rVV10, from the Berry phases and stresses of strained cells, the Born charges and the vibrations at Γ, at 0 K, with the response to a field in r²SCAN", "program": "dft", "known_error": "In our tests of r²SCAN on three crystals like wurtzite, d₃₃ was 2 to 20% from the measured one, and a soft crystal's coefficients, or those whose electrons' and atoms' parts largely cancel, can be much further off."}, "notes": ["The coefficients are the independent ones of one domain, in Voigt's notation, with x along a and y in the plane of a and b. e is for a held strain, and d for a free crystal. Both change sign in the inverted crystal.", "The remaining notes are on the crystal's structure and ground state.", "The gap in r²SCAN+rVV10 is typically 20 to 30% too narrow, by our tests."], "values": {"largest_longitudinal_e_C_per_m2": 0.32, "largest_longitudinal_d_pC_per_N": 5.5, "largest_shear_d_pC_per_N": 9.8, "size_of_hydrostatic_d_pC_per_N": 0.3, "largest_longitudinal_g_mV_m_per_N": 63.6, "largest_thickness_coupling_k2_percent": 1.5, "largest_shear_thickness_coupling_k2_percent": 2.9, "largest_clamped_film_e31f_C_per_m2": 0.29, "largest_harvesting_figure_GPa": 0.97, "e_C_per_m2": {"e11": -0.03, "e12": -0.03, "e13": -0.03, "e14": 0.21, "e15": -0.07, "e16": 0.01, "e21": 0.0, "e22": 0.01, "e23": 0.0, "e24": 0.06, "e25": 0.22, "e26": -0.01, "e31": -0.04, "e32": 0.03, "e33": 0.0, "e34": 0.0, "e35": -0.03, "e36": 0.29}, "d_pC_per_N": {"d11": -1.5, "d12": 0.8, "d13": 0.5, "d14": 7.2, "d15": -2.3, "d16": 0.3, "d21": -0.6, "d22": 0.6, "d23": 0.2, "d24": 2.3, "d25": 7.4, "d26": -0.3, "d31": -2.2, "d32": 2.1, "d33": 0.1, "d34": 0.5, "d35": -1.2, "d36": 8.8}}, "structure": {"cell": {"a": 5.554, "b": 5.603, "c": 6.878, "alpha": 113.34, "beta": 113.83, "gamma": 89.97}, "sites": [["Zn", "1a", 0, 0, 0], ["In", "1a", 0.5019, 0.4864, 0.0034], ["In", "1a", 0.7421, 0.2404, 0.5018], ["Se", "1a", 0.1322, 0.6447, 0.7328], ["Se", "1a", 0.9236, 0.8591, 0.2698], ["S", "1a", 0.3499, 0.3689, 0.2528], ["S", "1a", 0.6189, 0.0925, 0.7507]], "relaxed_in": "r²SCAN+rVV10", "starting_structure": "a calculated one from the Open Quantum Materials Database"}, "ground_state": {"method": "r²SCAN+rVV10", "program": "dft", "energy_above_hull_meV_per_atom": 18, "magnetic_order": "none"}, "notes_on_the_results": {"notes": ["Elastic constants, with the atoms free and no field: C₁₁ = 53.6, C₁₂ = 34.8, C₁₃ = 31.4, C₂₂ = 55.8, C₂₃ = 31.5, C₃₃ = 58.3, C₄₄ = 29.6, C₅₅ = 29.0 and C₆₆ = 33.3 GPa, among others.", "The longitudinal e is largest in size along (x, y, z) = (0.65, −0.50, 0.58), at −0.32 C/m². Of that, +0.58 comes from the electrons with the atoms held, and −0.90 from the atoms' shifts.", "A plate's most nearly longitudinal thickness vibration has a coupling k² of up to 1.5%, with the plate's normal along (x, y, z) = (0.70, −0.44, 0.57). Along it, the static permittivity with the cell held is 9.5, and the stiffness against stretching is 81 GPa. A shear thickness vibration's k² is up to 2.9%, with the normal along (x, y, z) = (0.08, −0.68, 0.73). Its motion is along (x, y, z) = (0.99, 0.05, −0.09), with an e of 0.28 C/m² in size and a stiffness at zero field of 30.2 GPa. The static permittivity along that normal is 9.5.", "In a film that its substrate holds in the plane, the transverse coefficient e₃₁,f, which is the charge on its faces for a stretch in the plane, is up to 0.29 C/m² in size, with the film's normal along (x, y, z) = (0.00, 0.00, 1.00). With that normal, e₃₁,f is −0.29 C/m² for a stretch along (x, y, z) = (0.75, −0.66, 0.00), against +0.29 for one across that. Of the −0.29, +0.54 comes from the electrons with the atoms held, and −0.83 from the atoms' shifts. The harvesting figure e₃₁,f²/ε is up to 0.97 GPa, with the normal along (x, y, z) = (0.00, 0.02, 1.00), where the film's relative permittivity is 10.1.", "In size, the largest longitudinal d is 5.5 pC/N, along (x, y, z) = (0.70, −0.44, 0.57). The largest voltage coefficient g of a plate with electrodes on its faces, which is d over the free crystal's permittivity, both along its normal, is 63.6 mV m/N, along (x, y, z) = (0.70, −0.45, 0.56). The largest shear coefficient of any cut is 9.8 pC/N in size, with the field along (x, y, z) = (0.00, 0.03, 1.00), and the shear in the plane normal to the field. The hydrostatic coefficient, which is the polarisation that an equal pressure on all sides gives, is 0.3 pC/N in size."]}, "run_times": {"this_property": ["r²SCAN+rVV10 finite-difference Γ-point phonons with their ground state (7 atoms, 96 k-points): 3.0 min on 16 vCPUs (Intel Xeon).", "r²SCAN DFPT permittivity and Born charges with their ground state (7 atoms, 96 k-points, 294-point k-mesh for the density and further k-points of its own for the field's response): 67 s on 16 vCPUs (AMD EPYC).", "r²SCAN+rVV10 single point with Berry-phase polarisation, 13 runs (7 atoms, 180 k-points): 10 to 19 s each on 16 vCPUs (Intel Xeon), summing to 3.2 min.", "Together these used 1.9 vCPU-hours."]}}